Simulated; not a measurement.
{"material": "amorphous SiO₂/largely crystalline HfO₂ with an oxide layer of 75% Ce and 25% V", "family": "dipole layers between amorphous silica and largely crystalline hafnia", "design": {"dopant": "V", "codopant": "Ce", "share": 75}, "added_cations_1e14_per_cm2": {"Ce": 5.44, "V": 1.81}, "method": "Learned potentials made this structure. NEP89 quenched the two films, and PET-MAD relaxed them, and then, with every mass set to 25 u, melted the middle of the stack at 5000 K, held it at 3200 K for 4.5 ps, cooled it to 1400 K in 9 ps and then to 100 K, and relaxed it. r²SCAN at 500 eV (PAW, Γ point, dipole correction) then relaxed it for up to 12 steps, towards 0.12 eV/Å. Atoms tagged 0 stayed where the potentials put them, and those tagged 2 moved as one body. The undoped stacks' and crystalline oxides' values were calculated beforehand in the DFT code, with the same PAW files. A threshold shift is the vacuum step of a blank, which is the same stack with a layer of HfO₂, less this stack's.", "check_against_measurements": "This method missed its check: for six elements, differences between mean shifts were 0.32 V off, where 0.25 was allowed and predicting no change gives 0.44. That supports a large change's direction, and not its size. The other quantities are unchecked. No measured shift was compared for Ce. No measured shift was compared for V.", "limits": "There is no silicon channel, gate metal or fixed charge, and the layer was put at the interface by hand. The potentials have no explicit long-range electrostatics. PET-MAD's energies favour large dipoles more than r²SCAN's do, so it probably exaggerates differences between layers. The slab's free faces can set its gap. The melt's height is fixed by an assumed volume for each oxide, which the added thickness mostly repeats.", "note": "This is one small glass. Its step scatters from glass to glass by 0.6 to 1.2 V, depending on the layer, so only the mean of many is a prediction. A state's shares are as the DFT code divides it among the atoms, and another division would give other shares.", "zero_of_the_shifts": "The blank only adds HfO₂ to HfO₂, which should shift nothing, yet its vacuum step lies 0.26 ± 0.05 V from that of the stack with no layer, for an unknown cause. So the zero of these shifts is unsure by about that much, and those from the blank were mostly more negative than the measured ones.", "threshold_shift_of_all_cells_V": {"mean": -0.461, "standard_error": 0.061, "cells": 122, "mean_from_the_stack_with_no_layer": -0.198}, "r2SCAN": {"vacuum_step_hafnia_less_silica_eV": -1.136, "slab_gap_eV": 1.554, "highest_filled_state_shares": {"Si": 0.0, "O": 0.94, "Hf": 0.05, "Ce": 0.01, "V": 0.0}, "lowest_empty_state_shares": {"Si": 0.0, "O": 0.04, "Hf": 0.0, "Ce": 0.96, "V": 0.0}, "threshold_shift_V": -0.404, "largest_force_left_eV_per_angstrom": 0.098, "dopants": {"Ce": {"effective_coordination_number": 5.15, "oxygen_bond_angstrom": 2.236, "share_of_its_oxygens_on_Si": 0.41, "share_of_its_oxygens_on_Hf": 0.59}, "V": {"effective_coordination_number": 4.07, "oxygen_bond_angstrom": 1.737, "share_of_its_oxygens_on_Si": 0.0, "share_of_its_oxygens_on_Hf": 0.89}}, "Si_O_Si_bridges": 41, "oxygens_on_one_Si": 14, "O_O_bonds": 0}, "structure_from_the_learned_potentials": {"cell_angstrom": [10.5, 10.5, 30.0], "elements": "Si O Si O O O O Si Si Si O Si Si O O O O O Si O O O Si Si O O Si O O Si Si O Si O O O O O Si O O Si O O O O O Si Si O O O O Si Si O O O O O O Si Si O O O O Si O Si O O O Hf Hf O Hf Hf O Hf Hf O O O O O O O O O Hf Hf Hf O O O O O O O Hf Hf Hf Hf O O O O Hf O O O Hf O O Hf O O O O O Hf O O O O O Hf O O O O Hf O Hf Hf Hf Hf O O O O O Hf Ce O O O O Ce Ce O O O Ce O Ce O O O V O O O O O O Ce V", "tags": "1111100100001101100111010101011000010011100001010010110000011100101110112221112112112111112221111212111212121111121222121121221211121111121112211111111111111111111111111", "positions_angstrom": [[6.526, 6.62, 9.805], [0.453, 5.622, 10.942], [0.321, 4.073, 10.476], [2.019, 1.021, 10.004], [7.188, 0.314, 9.748], [4.228, 0.771, 6.037], [3.615, 0.023, 8.392], [0.748, 6.93, 9.98], [8.544, 1.323, 6.153], [1.654, 8.799, 6.658], [7.317, 7.693, 6.135], [6.32, 3.353, 6.19], [7.807, 4.311, 10.928], [6.851, 3.735, 9.797], [10.498, 6.438, 8.579], [7.543, 5.897, 10.857], [9.244, 3.788, 10.414], [3.289, 8.769, 6.488], [4.272, 9.977, 7.007], [6.365, 8.08, 10.46], [0.491, 0.167, 12.152], [6.066, 8.64, 13.088], [1.027, 1.058, 5.869], [5.64, 2.969, 9.152], [3.034, 5.487, 8.054], [5.276, 1.751, 10.199], [7.544, 6.204, 6.777], [0.214, 8.266, 10.708], [8.376, 9.32, 8.018], [6.098, 0.53, 10.907], [6.056, 3.94, 13.337], [3.107, 3.1, 7.164], [0.102, 6.146, 6.999], [7.594, 2.522, 5.605], [7.888, 10.376, 5.738], [7.377, 3.788, 12.393], [9.104, 5.886, 6.47], [1.35, 9.315, 8.199], [0.871, 1.642, 12.665], [9.782, 0.07, 9.919], [2.349, 7.081, 9.81], [2.081, 4.222, 7.699], [1.308, 1.248, 7.474], [0.946, 4.78, 6.691], [2.177, 1.953, 5.091], [3.052, 4.955, 11.02], [8.712, 1.345, 7.798], [5.319, 8.502, 11.667], [7.343, 9.203, 6.738], [6.665, 4.953, 6.197], [6.753, 0.805, 12.317], [1.139, 9.95, 5.61], [4.879, 9.975, 11.118], [3.419, 5.83, 9.636], [8.544, 0.18, 8.922], [5.803, 9.532, 7.129], [6.145, 2.661, 7.668], [0.892, 7.412, 6.349], [7.179, 6.339, 8.356], [6.076, 7.978, 16.305], [1.277, 3.77, 9.146], [10.09, 9.664, 11.242], [2.012, 0.276, 8.586], [4.918, 3.121, 5.353], [6.199, 3.088, 14.686], [10.025, 1.533, 5.509], [0.82, 2.96, 11.598], [9.4, 1.623, 15.082], [4.22, 3.657, 9.314], [3.613, 2.255, 5.864], [4.993, 6.144, 9.66], [5.073, 4.235, 19.085], [2.113, 9.61, 23.06], [9.119, 7.938, 24.191], [0.38, 5.502, 22.582], [0.378, 3.594, 21.54], [9.148, 2.563, 21.926], [5.275, 9.733, 17.039], [9.128, 4.512, 23.088], [7.076, 4.476, 19.171], [5.56, 7.818, 20.504], [7.369, 6.693, 24.319], [5.549, 9.655, 19.118], [7.507, 1.054, 21.738], [5.617, 1.546, 23.765], [9.238, 7.316, 18.607], [3.859, 6.383, 20.732], [9.241, 9.85, 19.207], [2.311, 0.567, 15.633], [3.92, 8.943, 20.931], [3.86, 0.211, 23.598], [7.361, 0.21, 23.609], [5.616, 7.947, 24.184], [1.149, 3.992, 18.157], [3.874, 3.581, 21.564], [9.358, 1.766, 19.914], [2.205, 1.62, 20.149], [3.871, 9.133, 24.901], [0.418, 8.867, 20.901], [9.119, 1.542, 23.781], [0.543, 0.206, 19.957], [2.199, 7.231, 16.496], [3.855, 0.276, 19.926], [3.879, 5.505, 22.581], [2.186, 9.578, 19.315], [2.118, 1.546, 23.763], [7.238, 6.154, 20.559], [2.108, 7.039, 22.384], [6.864, 2.0, 16.327], [3.924, 1.092, 21.842], [8.495, 8.848, 15.086], [5.655, 5.488, 13.617], [2.125, 2.616, 21.984], [5.63, 4.519, 23.078], [4.011, 5.885, 16.679], [0.358, 0.208, 23.608], [5.61, 7.038, 22.378], [3.869, 6.691, 24.322], [1.014, 0.907, 18.025], [0.365, 9.128, 24.909], [2.489, 6.818, 14.544], [7.294, 0.333, 19.646], [7.358, 9.131, 24.909], [7.459, 2.655, 18.226], [2.128, 4.516, 23.079], [0.37, 6.687, 24.328], [7.362, 3.607, 21.256], [7.384, 5.503, 22.58], [0.323, 1.067, 21.817], [4.613, 3.346, 12.726], [7.344, 8.944, 20.668], [5.618, 9.611, 23.049], [7.552, 9.828, 13.528], [4.071, 7.525, 11.893], [0.219, 5.821, 18.516], [9.156, 7.981, 20.468], [5.583, 2.553, 21.923], [2.115, 7.942, 24.189], [0.38, 6.443, 16.631], [6.84, 5.396, 17.284], [9.912, 0.619, 16.225], [9.122, 7.035, 22.383], [9.113, 9.606, 23.063], [2.237, 7.722, 20.412], [3.935, 2.045, 14.782], [7.969, 1.044, 14.614], [0.376, 6.291, 20.587], [5.024, 2.67, 16.851], [2.866, 3.46, 15.666], [9.276, 8.995, 16.894], [9.883, 2.686, 17.984], [10.428, 2.03, 13.911], [1.042, 8.974, 16.79], [8.856, 2.904, 15.959], [3.525, 3.784, 17.819], [3.744, 0.607, 17.854], [3.615, 5.904, 13.148], [5.356, 7.094, 18.651], [3.468, 8.849, 16.809], [2.086, 6.802, 18.594], [5.595, 6.528, 17.104], [2.464, 1.68, 12.947], [7.204, 0.167, 17.483], [9.13, 4.554, 18.842], [5.491, 0.482, 15.493], [5.627, 1.512, 20.08], [8.813, 9.324, 12.137], [3.191, 2.623, 10.93], [2.154, 10.389, 17.118]]}, "structure_after_r2SCAN": {"cell_angstrom": [10.5, 10.5, 30.0], "elements": "Si O Si O O O O Si Si Si O Si Si O O O O O Si O O O Si Si O O Si O O Si Si O Si O O O O O Si O O Si O O O O O Si Si O O O O Si Si O O O O O O Si Si O O O O Si O Si O O O Hf Hf O Hf Hf O Hf Hf O O O O O O O O O Hf Hf Hf O O O O O O O Hf Hf Hf Hf O O O O Hf O O O Hf O O Hf O O O O O Hf O O O O O Hf O O O O Hf O Hf Hf Hf Hf O O O O O Hf Ce O O O O Ce Ce O O O Ce O Ce O O O V O O O O O O Ce V", "tags": "1111100100001101100111010101011000010011100001010010110000011100101110112221112112112111112221111212111212121111121222121121221211121111121112211111111111111111111111111", "positions_angstrom": [[6.55, 6.583, 9.813], [0.484, 5.611, 10.946], [0.419, 4.063, 10.476], [2.035, 1.051, 9.987], [7.238, 0.296, 9.833], [4.228, 0.771, 6.037], [3.615, 0.023, 8.392], [0.736, 6.936, 9.99], [8.544, 1.323, 6.153], [1.654, 8.799, 6.658], [7.317, 7.693, 6.135], [6.32, 3.353, 6.19], [7.952, 4.207, 10.874], [6.968, 3.45, 9.893], [10.498, 6.438, 8.579], [7.556, 5.754, 10.785], [9.371, 3.741, 10.281], [3.289, 8.769, 6.488], [4.272, 9.977, 7.007], [6.496, 7.993, 10.577], [0.605, 0.144, 12.103], [6.132, 8.648, 13.167], [1.027, 1.058, 5.869], [5.704, 2.877, 9.168], [3.034, 5.487, 8.054], [5.22, 1.615, 10.111], [7.544, 6.204, 6.777], [0.157, 8.248, 10.737], [8.376, 9.32, 8.018], [6.068, 0.461, 10.923], [6.339, 3.953, 13.257], [3.107, 3.1, 7.164], [0.102, 6.146, 6.999], [7.594, 2.522, 5.605], [7.888, 10.376, 5.738], [7.705, 3.76, 12.402], [9.104, 5.886, 6.47], [1.35, 9.315, 8.199], [1.074, 1.597, 12.596], [9.81, 0.071, 9.896], [2.341, 7.1, 9.829], [2.081, 4.222, 7.699], [1.308, 1.248, 7.474], [0.946, 4.78, 6.691], [2.177, 1.953, 5.091], [3.095, 4.944, 10.998], [8.712, 1.345, 7.798], [5.407, 8.399, 11.753], [7.343, 9.203, 6.738], [6.665, 4.953, 6.197], [6.586, 0.833, 12.383], [1.139, 9.95, 5.61], [4.923, 9.826, 11.107], [3.424, 5.868, 9.636], [8.544, 0.18, 8.922], [5.803, 9.532, 7.129], [6.145, 2.661, 7.668], [0.892, 7.412, 6.349], [7.179, 6.339, 8.356], [6.538, 8.023, 16.359], [1.359, 3.752, 9.152], [10.089, 9.69, 11.246], [2.012, 0.276, 8.586], [4.918, 3.121, 5.353], [6.478, 3.102, 14.61], [10.025, 1.533, 5.509], [0.923, 2.965, 11.609], [9.723, 1.621, 15.058], [4.357, 3.696, 9.303], [3.613, 2.255, 5.864], [4.994, 6.202, 9.636], [5.41, 4.195, 18.835], [2.476, 9.494, 22.975], [9.482, 7.823, 24.105], [0.743, 5.386, 22.496], [0.742, 3.483, 21.451], [9.504, 2.459, 21.847], [5.65, 9.764, 16.976], [9.491, 4.396, 23.002], [7.43, 4.476, 19.061], [5.903, 7.731, 20.438], [7.732, 6.578, 24.233], [5.9, 9.516, 19.052], [7.854, 0.975, 21.667], [5.98, 1.43, 23.679], [9.527, 7.224, 18.57], [4.211, 6.288, 20.638], [9.575, 9.746, 19.12], [2.698, 0.837, 15.65], [4.252, 8.848, 20.87], [4.223, 0.095, 23.512], [7.724, 0.094, 23.523], [5.979, 7.831, 24.098], [1.5, 4.018, 17.864], [4.24, 3.482, 21.461], [9.666, 1.675, 19.82], [2.54, 1.48, 20.108], [4.234, 9.017, 24.815], [0.775, 8.766, 20.822], [9.482, 1.426, 23.695], [0.879, 0.099, 19.879], [2.528, 7.354, 16.427], [4.208, 0.18, 19.877], [4.242, 5.389, 22.495], [2.532, 9.48, 19.201], [2.481, 1.43, 23.677], [7.614, 6.09, 20.491], [2.471, 6.924, 22.298], [7.197, 2.024, 16.245], [4.291, 1.007, 21.772], [8.723, 8.942, 15.048], [5.902, 5.478, 13.55], [2.499, 2.506, 21.912], [5.993, 4.403, 22.992], [4.413, 5.99, 16.507], [0.721, 0.092, 23.522], [5.973, 6.923, 22.292], [4.232, 6.576, 24.236], [1.373, 0.897, 17.968], [0.728, 9.012, 24.823], [2.655, 6.807, 14.53], [7.643, 0.215, 19.603], [7.722, 9.016, 24.824], [7.79, 2.739, 18.083], [2.492, 4.4, 22.994], [0.733, 6.572, 24.242], [7.711, 3.533, 21.144], [7.747, 5.387, 22.495], [0.642, 0.95, 21.73], [4.93, 3.339, 12.583], [7.687, 8.867, 20.65], [5.981, 9.496, 22.963], [7.545, 9.928, 13.628], [4.211, 7.362, 11.998], [0.549, 5.799, 18.407], [9.483, 7.905, 20.415], [5.952, 2.447, 21.845], [2.478, 7.826, 24.104], [0.591, 6.71, 16.591], [7.255, 5.378, 17.136], [10.137, 0.632, 16.247], [9.485, 6.92, 22.297], [9.476, 9.49, 22.978], [2.588, 7.621, 20.324], [4.355, 1.989, 14.499], [8.3, 1.146, 14.5], [0.774, 6.187, 20.464], [5.252, 2.507, 16.673], [3.478, 3.701, 15.139], [9.7, 8.807, 16.759], [10.209, 2.626, 17.906], [10.816, 1.992, 13.95], [1.424, 9.101, 16.581], [9.216, 2.944, 15.898], [3.886, 3.873, 17.509], [4.123, 0.567, 17.833], [3.781, 5.702, 13.248], [5.765, 6.942, 18.602], [3.835, 8.923, 16.621], [2.449, 6.736, 18.448], [6.013, 6.524, 17.013], [2.684, 1.64, 12.802], [7.454, 0.277, 17.476], [9.51, 4.502, 18.799], [5.96, 0.371, 15.303], [5.981, 1.414, 19.996], [8.806, 9.504, 12.176], [3.266, 2.659, 10.834], [2.552, 10.474, 17.048]]}, "run_times": ["melt and quench of 2 cells with the learned potential PET-MAD, 64 runs (169 atoms): 2,076 to 7,426 s each on 4 vCPUs (AMD EPYC, Intel Xeon).", "r²SCAN relaxation, 126 runs (169 atoms): 527 to 4,284 s each on 16 vCPUs (AMD EPYC, Intel Xeon).", "HSE06 single point, 4 runs (169 atoms): 1,064 to 1,341 s each on 16 vCPUs (AMD EPYC, Intel Xeon).", "r²SCAN relaxation, with no result as it passed its time limit: 21,604 s on 16 vCPUs (Intel Xeon)."]}